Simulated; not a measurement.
{"material": "amorphous Lu₂O₃ on InGaSb₂", "family": "amorphous insulators on silicon, germanium and other cubic channels", "design": {"channel": "InGaSb2", "host": "Lu", "guest": null, "share": 0.5, "nitrogen": 0}, "what": "one periodic stack of amorphous Lu₂O₃ and InGaSb₂(001), with two interfaces", "formula": "Ga24In24Lu64O108Sb40", "method": "A stack is periodic, with two abrupt interfaces on InGaSb₂(001), and has no native oxide, interlayer, hydrogen or fixed charge. Both of the channel's faces end in Ga and In. The insulator has just enough extra anions to take the electrons of the faces' cut bonds. The channel is an unstrained, ordered cell of eight atoms, and not a random alloy. The insulator was melted and quenched between the faces by the learned potential PET-MAD, with every mass set to 25 u, under restraints that keep the channel whole, its back bonds free of anions, the anions apart and the film unpolarised. Then r²SCAN relaxed it for up to about eight steps at one k-point, with the channel's inner planes held, and lined up the two sides by the potentials at their atoms. The insulator's edges are medians over 6 cells of the glass alone, which PET-MAD quenched and r²SCAN relaxed. They are from PBE0 with 1/ε∞ of exact exchange, in one snapshot of PET-MAD's zero-point and 300 K vibrations. The channel's edges are HSE06's at r²SCAN's lattice, with the valence edge raised as spin–orbit coupling raises r²SCAN's. The code is our DFT code, but for the channel's lattice and spin–orbit shift and the glass's ε∞, which are VASP's.", "check_against_measurements": {"summary": "This method failed its check, against internal photoemission from one group on 12 channels and photoemission from seven groups on silicon. Between channels, a change in the insulator's conduction edge over the channel's valence edge was 0.68 eV off (root mean square), where 0.5 was allowed and predicting no change gives 0.70. A change of insulator was 0.69 eV off for electrons, against 0.64, and 0.87 for holes, against 0.92. Without silica, both were about twice as far off as predicting no change. Against internal photoemission, the conduction edges of insulators other than silica lay 0.5 eV too low on silicon, on average, and 0.5 eV too high on germanium. Barriers for holes were 0.7 eV too high on average, and Al₂O₃'s and HfO₂'s on silicon 0.9 to 2.3 eV too high. Nine of the alloy channels weren't compared, SiGe among them. The channel's gap, which the barrier for electrons subtracts, is unchecked, as are the density, the permittivity and the bonds.", "properties": {}}, "caveats": ["The potential feels no long-range field, and it sets where the ions near the interface end up, and so the interface's dipole. Melting eight pairs again in r²SCAN moved their mean barriers by up to 0.7 eV, and the standard errors leave that out.", "A stack has a gap if r²SCAN gives it over 0.3 eV at its one k-point. The others are averaged in, and the mean is unsound if they are the majority.", "By our own rule, a cell is partly crystallised if its cations' strongest Bragg peak is over half a perfect crystal's. Glassy ones have 0.15 to 0.4 of it, and some lie between.", "The hybrid's gaps of these glasses can miss those of real films by about 2 eV either way. Silica's is 9.9 eV against a measured 8.9 (Afanas'ev and Stesmans, 2000)."], "caution": "Some of these results are doubtful; see the notes after them.", "this_stack": {"electron_barrier_ev": 2.671, "hole_barrier_ev": 2.703, "r2scan_gap_at_one_k_point_ev": 1.022}, "mean_of_all_stacks": {"electron_barrier_ev": 2.675, "hole_barrier_ev": 2.699, "percent_with_a_gap": 90.0}, "partly_crystallised": false, "strongest_bragg_peak_of_the_cations": 0.195, "mean_atom_of_the_channel_faces": {"bonds_to_insulator_anions": 2.188, "bonds_to_insulator_cations": 0.188, "bonds_along_the_face": 0.0, "share_with_under_four_bonds": 0.0}, "largest_force_left_ev_angstrom": 0.09, "quench_ps": 13.8, "structure_from_learned_potential": {"lattice_angstrom": [[12.697, 0.0, 0.0], [0.0, 12.697, 0.0], [0.0, 0.0, 32.777]], "sites_fractional": [["Ga", 0.0213, 0.0356, 0.4867], ["In", 0.2351, 0.2606, 0.491], ["Ga", 0.9922, 0.4905, 0.4806], ["In", 0.2657, 0.8072, 0.4721], ["Ga", 0.4727, 0.0043, 0.4861], ["In", 0.7691, 0.304, 0.4861], ["Ga", 0.4644, 0.4903, 0.4745], ["In", 0.6734, 0.6917, 0.4904], ["Sb", 0.1134, 0.3731, 0.4347], ["Sb", 0.3729, 0.1385, 0.4386], ["Sb", 0.0993, 0.8962, 0.4313], ["Sb", 0.372, 0.6396, 0.4314], ["Sb", 0.6131, 0.3833, 0.4324], ["Sb", 0.8751, 0.1371, 0.442], ["Sb", 0.6069, 0.871, 0.4401], ["Sb", 0.8711, 0.6346, 0.4406], ["Ga", 0.9951, 0.2467, 0.388], ["In", 0.2535, 0.0067, 0.387], ["Ga", 0.9919, 0.7458, 0.3881], ["In", 0.2465, 0.4997, 0.3866], ["Ga", 0.5004, 0.2485, 0.3879], ["In", 0.7472, 0.9968, 0.391], ["Ga", 0.5024, 0.7537, 0.3859], ["In", 0.7557, 0.5062, 0.3871], ["Sb", 0.1164, 0.125, 0.339], ["Sb", 0.3836, 0.375, 0.339], ["Sb", 0.1164, 0.625, 0.339], ["Sb", 0.3836, 0.875, 0.339], ["Sb", 0.6164, 0.125, 0.339], ["Sb", 0.8836, 0.375, 0.339], ["Sb", 0.6164, 0.625, 0.339], ["Sb", 0.8836, 0.875, 0.339], ["Ga", 0.0, 0.0, 0.2905], ["In", 0.25, 0.25, 0.2905], ["Ga", 0.0, 0.5, 0.2905], ["In", 0.25, 0.75, 0.2905], ["Ga", 0.5, 0.0, 0.2905], ["In", 0.75, 0.25, 0.2905], ["Ga", 0.5, 0.5, 0.2905], ["In", 0.75, 0.75, 0.2905], ["Sb", 0.1164, 0.375, 0.2421], ["Sb", 0.3836, 0.125, 0.2421], ["Sb", 0.1164, 0.875, 0.2421], ["Sb", 0.3836, 0.625, 0.2421], ["Sb", 0.6164, 0.375, 0.2421], ["Sb", 0.8836, 0.125, 0.2421], ["Sb", 0.6164, 0.875, 0.2421], ["Sb", 0.8836, 0.625, 0.2421], ["Ga", 0.0, 0.25, 0.1937], ["In", 0.25, 0.0, 0.1937], ["Ga", 0.0, 0.75, 0.1937], ["In", 0.25, 0.5, 0.1937], ["Ga", 0.5, 0.25, 0.1937], ["In", 0.75, 0.0, 0.1937], ["Ga", 0.5, 0.75, 0.1937], ["In", 0.75, 0.5, 0.1937], ["Sb", 0.1164, 0.125, 0.1453], ["Sb", 0.3836, 0.375, 0.1453], ["Sb", 0.1164, 0.625, 0.1453], ["Sb", 0.3836, 0.875, 0.1453], ["Sb", 0.6164, 0.125, 0.1453], ["Sb", 0.8836, 0.375, 0.1453], ["Sb", 0.6164, 0.625, 0.1453], ["Sb", 0.8836, 0.875, 0.1453], ["Ga", 0.9992, 0.999, 0.0994], ["In", 0.2512, 0.2488, 0.0944], ["Ga", 0.9994, 0.4964, 0.0952], ["In", 0.2473, 0.7513, 0.0967], ["Ga", 0.5039, 0.9994, 0.0962], ["In", 0.7432, 0.2584, 0.0972], ["Ga", 0.4924, 0.5078, 0.0987], ["In", 0.7478, 0.755, 0.0946], ["Sb", 0.1099, 0.3679, 0.0448], ["Sb", 0.3933, 0.1269, 0.0462], ["Sb", 0.0989, 0.8655, 0.0505], ["Sb", 0.3799, 0.6274, 0.0476], ["Sb", 0.6033, 0.3862, 0.0486], ["Sb", 0.9061, 0.1482, 0.0549], ["Sb", 0.6283, 0.8939, 0.045], ["Sb", 0.8819, 0.6225, 0.0461], ["Ga", 0.0359, 0.2088, 0.9936], ["In", 0.2403, 0.9896, 0.0104], ["Ga", 0.0241, 0.7151, 0.9984], ["In", 0.2336, 0.5046, 0.0011], ["Ga", 0.4644, 0.3034, 0.9979], ["In", 0.7716, 0.054, 0.0045], ["Ga", 0.5099, 0.7526, 0.0052], ["In", 0.7092, 0.5404, 0.0037], ["O", 0.7541, 0.8999, 0.5732], ["O", 0.0172, 0.3558, 0.7134], ["Lu", 0.3439, 0.2974, 0.7437], ["Lu", 0.7894, 0.283, 0.8399], ["O", 0.6712, 0.3883, 0.8042], ["O", 0.8842, 0.3238, 0.783], ["Lu", 0.9606, 0.6517, 0.8093], ["O", 0.2055, 0.8133, 0.6903], ["O", 0.0113, 0.7482, 0.9429], ["Lu", 0.7165, 0.9326, 0.9301], ["O", 0.849, 0.2818, 0.6468], ["O", 0.4206, 0.6966, 0.8678], ["O", 0.29, 0.4569, 0.8539], ["O", 0.9919, 0.2185, 0.9412], ["O", 0.4154, 0.2108, 0.6905], ["O", 0.5926, 0.781, 0.5385], ["O", 0.8821, 0.1457, 0.7195], ["Lu", 0.7406, 0.4344, 0.6581], ["O", 0.7424, 0.3785, 0.7205], ["O", 0.9162, 0.7047, 0.5816], ["Lu", 0.5424, 0.2622, 0.8235], ["Lu", 0.1364, 0.9323, 0.6508], ["Lu", 0.5611, 0.214, 0.5737], ["O", 0.8872, 0.4107, 0.5122], ["O", 0.3467, 0.5783, 0.5306], ["Lu", 0.3514, 0.4242, 0.5551], ["O", 0.5299, 0.0015, 0.7839], ["O", 0.0558, 0.0451, 0.6851], ["Lu", 0.3066, 0.783, 0.8217], ["O", 0.1529, 0.1225, 0.9866], ["O", 0.368, 0.9162, 0.8574], ["O", 0.9904, 0.4197, 0.5922], ["Lu", 0.1448, 0.3818, 0.6062], ["O", 0.5164, 0.9556, 0.6941], ["Lu", 0.3995, 0.6184, 0.7413], ["Lu", 0.0875, 0.1173, 0.5697], ["Lu", 0.4724, 0.6744, 0.5568], ["O", 0.0588, 0.5901, 0.8553], ["O", 0.5852, 0.6062, 0.5969], ["O", 0.8202, 0.5989, 0.7683], ["Lu", 0.848, 0.5556, 0.9052], ["Lu", 0.5952, 0.664, 0.9202], ["O", 0.924, 0.1502, 0.5824], ["Lu", 0.2009, 0.6334, 0.5542], ["O", 0.9871, 0.4888, 0.9288], ["Lu", 0.24, 0.2897, 0.8365], ["O", 0.9227, 0.8102, 0.815], ["Lu", 0.9659, 0.706, 0.6461], ["Lu", 0.8659, 0.3114, 0.5821], ["O", 0.2101, 0.7409, 0.8946], ["O", 0.5033, 0.1182, 0.853], ["O", 0.7824, 0.463, 0.5957], ["Lu", 0.5558, 0.6665, 0.6587], ["O", 0.8441, 0.559, 0.6835], ["Lu", 0.9076, 0.5471, 0.5588], ["O", 0.8076, 0.0093, 0.6547], ["Lu", 0.2796, 0.1851, 0.9522], ["O", 0.7553, 0.8863, 0.728], ["O", 0.1201, 0.134, 0.507], ["O", 0.2534, 0.2667, 0.8996], ["O", 0.4643, 0.5382, 0.9235], ["O", 0.6241, 0.7285, 0.7132], ["O", 0.1281, 0.7433, 0.795], ["Lu", 0.5885, 0.9366, 0.5683], ["O", 0.7231, 0.7703, 0.9114], ["O", 0.2917, 0.0147, 0.6617], ["O", 0.2499, 0.5266, 0.9361], ["O", 0.4602, 0.7784, 0.9507], ["Lu", 0.1561, 0.46, 0.7087], ["O", 0.4153, 0.206, 0.6114], ["O", 0.4774, 0.3822, 0.8629], ["Lu", 0.9103, 0.9747, 0.7161], ["O", 0.3876, 0.3786, 0.4955], ["O", 0.0468, 0.9596, 0.8801], ["O", 0.6607, 0.1343, 0.7096], ["O", 0.4331, 0.9533, 0.5929], ["O", 0.71, 0.5228, 0.9399], ["Lu", 0.7307, 0.7365, 0.5877], ["O", 0.4044, 0.7004, 0.6797], ["Lu", 0.3557, 0.4055, 0.9135], ["Lu", 0.7267, 0.161, 0.6543], ["O", 0.416, 0.4411, 0.7242], ["Lu", 0.0516, 0.2938, 0.7791], ["Lu", 0.8919, 0.465, 0.7364], ["O", 0.3684, 0.2208, 0.8026], ["O", 0.0182, 0.9842, 0.7655], ["O", 0.1142, 0.2138, 0.6248], ["O", 0.8232, 0.6384, 0.8498], ["Lu", 0.6827, 0.8969, 0.6682], ["Lu", 0.644, 0.4779, 0.5594], ["Lu", 0.1026, 0.6059, 0.9184], ["Lu", 0.7889, 0.8094, 0.8514], ["O", 0.2257, 0.9403, 0.7996], ["O", 0.0438, 0.55, 0.7614], ["O", 0.838, 0.4145, 0.8757], ["Lu", 0.4453, 0.5467, 0.8395], ["O", 0.6555, 0.2617, 0.8812], ["Lu", 0.9906, 0.3414, 0.8932], ["O", 0.2192, 0.315, 0.5531], ["Lu", 0.2485, 0.6635, 0.6498], ["O", 0.183, 0.7903, 0.5288], ["O", 0.5949, 0.8116, 0.6231], ["O", 0.5835, 0.4904, 0.6754], ["Lu", 0.3743, 0.0394, 0.8128], ["Lu", 0.0637, 0.8996, 0.8162], ["O", 0.3372, 0.733, 0.5904], ["Lu", 0.5575, 0.1477, 0.9176], ["Lu", 0.6071, 0.412, 0.9045], ["Lu", 0.7013, 0.5503, 0.8135], ["O", 0.5758, 0.9703, 0.8995], ["O", 0.6141, 0.6649, 0.987], ["O", 0.6144, 0.0776, 0.6129], ["O", 0.057, 0.5654, 0.5241], ["Lu", 0.0404, 0.8258, 0.564], ["O", 0.0852, 0.3664, 0.8377], ["O", 0.1427, 0.6393, 0.9874], ["O", 0.1469, 0.1701, 0.8017], ["O", 0.5303, 0.2724, 0.7566], ["O", 0.2426, 0.5202, 0.6008], ["O", 0.4055, 0.0915, 0.9365], ["O", 0.7874, 0.7565, 0.6515], ["O", 0.2583, 0.9252, 0.952], ["Lu", 0.9298, 0.0688, 0.9021], ["O", 0.207, 0.3886, 0.7696], ["O", 0.3208, 0.6152, 0.7998], ["O", 0.3437, 0.0359, 0.7449], ["O", 0.7525, 0.6126, 0.5387], ["O", 0.5153, 0.3055, 0.9449], ["O", 0.8616, 0.9948, 0.9553], ["O", 0.6988, 0.159, 0.8062], ["Lu", 0.3574, 0.8883, 0.7102], ["Lu", 0.5102, 0.1088, 0.7333], ["Lu", 0.7975, 0.7114, 0.7163], ["O", 0.5568, 0.5642, 0.5102], ["Lu", 0.1249, 0.8626, 0.9219], ["O", 0.2455, 0.3669, 0.6629], ["O", 0.789, 0.9775, 0.8743], ["Lu", 0.6357, 0.0156, 0.8365], ["O", 0.9854, 0.8839, 0.6228], ["Lu", 0.5859, 0.8495, 0.7593], ["Lu", 0.3477, 0.6685, 0.9233], ["O", 0.962, 0.7764, 0.7084], ["O", 0.7028, 0.2982, 0.5466], ["O", 0.329, 0.3356, 0.9791], ["O", 0.66, 0.082, 0.9617], ["O", 0.4987, 0.3911, 0.5823], ["O", 0.0864, 0.5989, 0.6728], ["O", 0.6139, 0.5604, 0.8673], ["Lu", 0.4741, 0.3492, 0.6503], ["Lu", 0.1672, 0.0614, 0.7528], ["O", 0.1653, 0.9719, 0.5872], ["O", 0.9178, 0.2033, 0.8651], ["O", 0.6606, 0.8466, 0.8158], ["O", 0.4139, 0.7961, 0.763], ["O", 0.5449, 0.0706, 0.5287], ["Lu", 0.4514, 0.0556, 0.6399], ["Lu", 0.5816, 0.4279, 0.7416], ["Lu", 0.256, 0.1913, 0.6614], ["Lu", 0.7597, 0.2266, 0.7504], ["Lu", 0.4145, 0.9311, 0.917], ["Lu", 0.1102, 0.7048, 0.7304], ["O", 0.9863, 0.9757, 0.538], ["O", 0.1876, 0.2079, 0.7187], ["O", 0.372, 0.9052, 0.5068], ["O", 0.1263, 0.7299, 0.608], ["Lu", 0.9929, 0.2132, 0.6777], ["O", 0.6256, 0.2912, 0.6357], ["Lu", 0.1752, 0.5256, 0.813], ["O", 0.5444, 0.5619, 0.782], ["Lu", 0.3012, 0.8863, 0.5667], ["Lu", 0.8743, 0.9903, 0.5956], ["O", 0.2453, 0.6018, 0.7183]]}, "structure_after_r2scan": {"lattice_angstrom": [[12.697, 0.0, 0.0], [0.0, 12.697, 0.0], [0.0, 0.0, 32.777]], "sites_fractional": [["Ga", 0.0295, 0.0144, 0.487], ["In", 0.2417, 0.2408, 0.4879], ["Ga", 0.0022, 0.4865, 0.4782], ["In", 0.2738, 0.7974, 0.4697], ["Ga", 0.4876, 0.9876, 0.4853], ["In", 0.7822, 0.295, 0.483], ["Ga", 0.4517, 0.4918, 0.4817], ["In", 0.6871, 0.6708, 0.4884], ["Sb", 0.12, 0.3632, 0.4343], ["Sb", 0.387, 0.1277, 0.4387], ["Sb", 0.1077, 0.887, 0.4292], ["Sb", 0.3783, 0.6331, 0.4301], ["Sb", 0.6127, 0.3802, 0.4364], ["Sb", 0.885, 0.1267, 0.4423], ["Sb", 0.6167, 0.858, 0.4401], ["Sb", 0.8797, 0.629, 0.439], ["Ga", 0.9949, 0.2438, 0.3877], ["In", 0.2564, 0.0083, 0.3869], ["Ga", 0.9937, 0.7456, 0.3867], ["In", 0.2458, 0.4973, 0.3867], ["Ga", 0.5049, 0.2499, 0.3884], ["In", 0.7481, 0.9961, 0.3918], ["Ga", 0.5046, 0.7539, 0.3853], ["In", 0.7518, 0.501, 0.3883], ["Sb", 0.1164, 0.125, 0.339], ["Sb", 0.3836, 0.375, 0.339], ["Sb", 0.1164, 0.625, 0.339], ["Sb", 0.3836, 0.875, 0.339], ["Sb", 0.6164, 0.125, 0.339], ["Sb", 0.8836, 0.375, 0.339], ["Sb", 0.6164, 0.625, 0.339], ["Sb", 0.8836, 0.875, 0.339], ["Ga", 0.0, 0.0, 0.2905], ["In", 0.25, 0.25, 0.2905], ["Ga", 0.0, 0.5, 0.2905], ["In", 0.25, 0.75, 0.2905], ["Ga", 0.5, 0.0, 0.2905], ["In", 0.75, 0.25, 0.2905], ["Ga", 0.5, 0.5, 0.2905], ["In", 0.75, 0.75, 0.2905], ["Sb", 0.1164, 0.375, 0.2421], ["Sb", 0.3836, 0.125, 0.2421], ["Sb", 0.1164, 0.875, 0.2421], ["Sb", 0.3836, 0.625, 0.2421], ["Sb", 0.6164, 0.375, 0.2421], ["Sb", 0.8836, 0.125, 0.2421], ["Sb", 0.6164, 0.875, 0.2421], ["Sb", 0.8836, 0.625, 0.2421], ["Ga", 0.0, 0.25, 0.1937], ["In", 0.25, 0.0, 0.1937], ["Ga", 0.0, 0.75, 0.1937], ["In", 0.25, 0.5, 0.1937], ["Ga", 0.5, 0.25, 0.1937], ["In", 0.75, 0.0, 0.1937], ["Ga", 0.5, 0.75, 0.1937], ["In", 0.75, 0.5, 0.1937], ["Sb", 0.1164, 0.125, 0.1453], ["Sb", 0.3836, 0.375, 0.1453], ["Sb", 0.1164, 0.625, 0.1453], ["Sb", 0.3836, 0.875, 0.1453], ["Sb", 0.6164, 0.125, 0.1453], ["Sb", 0.8836, 0.375, 0.1453], ["Sb", 0.6164, 0.625, 0.1453], ["Sb", 0.8836, 0.875, 0.1453], ["Ga", 0.0002, 0.9979, 0.0988], ["In", 0.2525, 0.2469, 0.0943], ["Ga", 0.0028, 0.4923, 0.0954], ["In", 0.2469, 0.7506, 0.0963], ["Ga", 0.5046, 0.9998, 0.0967], ["In", 0.7457, 0.2564, 0.0973], ["Ga", 0.4934, 0.507, 0.0988], ["In", 0.7485, 0.7546, 0.0952], ["Sb", 0.1116, 0.3641, 0.044], ["Sb", 0.3936, 0.1226, 0.0462], ["Sb", 0.0968, 0.8625, 0.0493], ["Sb", 0.3831, 0.6287, 0.0478], ["Sb", 0.6055, 0.3836, 0.0497], ["Sb", 0.9057, 0.1448, 0.054], ["Sb", 0.6301, 0.8945, 0.0458], ["Sb", 0.8827, 0.6191, 0.0481], ["Ga", 0.0366, 0.202, 0.9933], ["In", 0.2422, 0.9851, 0.01], ["Ga", 0.0201, 0.7072, 0.9983], ["In", 0.2377, 0.5055, 0.003], ["Ga", 0.4699, 0.2969, 0.9992], ["In", 0.7736, 0.0451, 0.0036], ["Ga", 0.5132, 0.755, 0.0055], ["In", 0.7092, 0.5402, 0.0063], ["O", 0.7665, 0.8805, 0.5822], ["O", 0.0152, 0.3539, 0.7141], ["Lu", 0.3567, 0.3021, 0.7474], ["Lu", 0.7915, 0.276, 0.8407], ["O", 0.68, 0.3824, 0.8041], ["O", 0.8919, 0.3086, 0.7841], ["Lu", 0.9662, 0.642, 0.8113], ["O", 0.2213, 0.8033, 0.6876], ["O", 0.0027, 0.7332, 0.9425], ["Lu", 0.7156, 0.927, 0.9285], ["O", 0.8663, 0.2605, 0.6451], ["O", 0.4228, 0.704, 0.8687], ["O", 0.2949, 0.4562, 0.8558], ["O", 0.9918, 0.211, 0.9412], ["O", 0.4233, 0.2191, 0.69], ["O", 0.6127, 0.76, 0.5378], ["O", 0.8873, 0.128, 0.7182], ["Lu", 0.7587, 0.4108, 0.6577], ["O", 0.7521, 0.3591, 0.7207], ["O", 0.9235, 0.6811, 0.5816], ["Lu", 0.5446, 0.2627, 0.8254], ["Lu", 0.1512, 0.9243, 0.6489], ["Lu", 0.5867, 0.1859, 0.5731], ["O", 0.9001, 0.4015, 0.5082], ["O", 0.3734, 0.5486, 0.53], ["Lu", 0.3636, 0.3869, 0.5557], ["O", 0.52, 0.9977, 0.7827], ["O", 0.0674, 0.0215, 0.6886], ["Lu", 0.3226, 0.7804, 0.817], ["O", 0.154, 0.1172, 0.9864], ["O", 0.347, 0.9254, 0.855], ["O", 0.0081, 0.3943, 0.5892], ["Lu", 0.1578, 0.3594, 0.6097], ["O", 0.5075, 0.9511, 0.698], ["Lu", 0.4123, 0.6119, 0.7414], ["Lu", 0.1267, 0.1196, 0.5693], ["Lu", 0.4927, 0.654, 0.5595], ["O", 0.0657, 0.579, 0.8559], ["O", 0.6082, 0.5804, 0.5965], ["O", 0.8266, 0.5922, 0.7701], ["Lu", 0.8501, 0.5544, 0.9076], ["Lu", 0.5976, 0.6617, 0.9221], ["O", 0.9575, 0.1318, 0.5768], ["Lu", 0.2226, 0.61, 0.5535], ["O", 0.9873, 0.4811, 0.9299], ["Lu", 0.2417, 0.2915, 0.8409], ["O", 0.9358, 0.8027, 0.8187], ["Lu", 0.98, 0.6973, 0.645], ["Lu", 0.8832, 0.2855, 0.5808], ["O", 0.2056, 0.735, 0.8991], ["O", 0.503, 0.1151, 0.8523], ["O", 0.7989, 0.4402, 0.5946], ["Lu", 0.5741, 0.6387, 0.6592], ["O", 0.8462, 0.5407, 0.6859], ["Lu", 0.9225, 0.523, 0.5584], ["O", 0.841, 0.9954, 0.6519], ["Lu", 0.2833, 0.1847, 0.9548], ["O", 0.7579, 0.8721, 0.7197], ["O", 0.1318, 0.1104, 0.5042], ["O", 0.2568, 0.2682, 0.9031], ["O", 0.4656, 0.5422, 0.9237], ["O", 0.6299, 0.6999, 0.716], ["O", 0.1417, 0.7324, 0.7971], ["Lu", 0.6012, 0.9127, 0.5682], ["O", 0.7234, 0.7669, 0.909], ["O", 0.2994, 0.0091, 0.6644], ["O", 0.2541, 0.5243, 0.9384], ["O", 0.4647, 0.7796, 0.951], ["Lu", 0.1543, 0.457, 0.7112], ["O", 0.4449, 0.1832, 0.6092], ["O", 0.4872, 0.3841, 0.8656], ["Lu", 0.9209, 0.9547, 0.7161], ["O", 0.3827, 0.3621, 0.4931], ["O", 0.0529, 0.9503, 0.8808], ["O", 0.6681, 0.1244, 0.7101], ["O", 0.445, 0.9285, 0.5916], ["O", 0.7125, 0.5222, 0.943], ["Lu", 0.7451, 0.7087, 0.5859], ["O", 0.4195, 0.6464, 0.6743], ["Lu", 0.364, 0.4054, 0.916], ["Lu", 0.7475, 0.138, 0.6567], ["O", 0.4278, 0.4426, 0.7329], ["Lu", 0.0611, 0.2832, 0.7802], ["Lu", 0.8934, 0.4521, 0.74], ["O", 0.3746, 0.2341, 0.8076], ["O", 0.0179, 0.9722, 0.7698], ["O", 0.1314, 0.1945, 0.6301], ["O", 0.8296, 0.6346, 0.8511], ["Lu", 0.7128, 0.8813, 0.6555], ["Lu", 0.6625, 0.454, 0.5563], ["Lu", 0.1057, 0.5965, 0.9194], ["Lu", 0.7907, 0.8058, 0.8492], ["O", 0.246, 0.9197, 0.7807], ["O", 0.0488, 0.5479, 0.7619], ["O", 0.8299, 0.4098, 0.8783], ["Lu", 0.4535, 0.5474, 0.8424], ["O", 0.6573, 0.254, 0.8816], ["Lu", 0.9897, 0.3353, 0.8943], ["O", 0.2274, 0.2722, 0.5556], ["Lu", 0.2607, 0.6536, 0.6516], ["O", 0.1982, 0.7678, 0.526], ["O", 0.603, 0.7841, 0.6219], ["O", 0.5972, 0.4595, 0.6736], ["Lu", 0.3736, 0.0534, 0.8126], ["Lu", 0.0754, 0.8855, 0.8184], ["O", 0.3483, 0.7104, 0.5871], ["Lu", 0.5584, 0.1431, 0.9177], ["Lu", 0.6203, 0.4056, 0.906], ["Lu", 0.7066, 0.544, 0.8158], ["O", 0.5737, 0.965, 0.8976], ["O", 0.6188, 0.6671, 0.9886], ["O", 0.6323, 0.0442, 0.6164], ["O", 0.0679, 0.559, 0.5225], ["Lu", 0.0478, 0.787, 0.5581], ["O", 0.0853, 0.356, 0.8391], ["O", 0.1415, 0.6366, 0.9885], ["O", 0.1607, 0.1579, 0.8055], ["O", 0.5355, 0.2674, 0.7582], ["O", 0.2612, 0.4848, 0.5957], ["O", 0.4052, 0.0873, 0.9363], ["O", 0.8005, 0.7333, 0.6499], ["O", 0.2606, 0.9163, 0.9525], ["Lu", 0.9315, 0.0595, 0.901], ["O", 0.2102, 0.3843, 0.7711], ["O", 0.3332, 0.6126, 0.8009], ["O", 0.339, 0.0769, 0.7442], ["O", 0.7689, 0.5893, 0.5361], ["O", 0.5226, 0.3028, 0.9463], ["O", 0.8636, 0.9866, 0.9544], ["O", 0.7014, 0.151, 0.8069], ["Lu", 0.3461, 0.9074, 0.7217], ["Lu", 0.5156, 0.1093, 0.7322], ["Lu", 0.8028, 0.6949, 0.7157], ["O", 0.5716, 0.5513, 0.5093], ["Lu", 0.1203, 0.8539, 0.9261], ["O", 0.2401, 0.3561, 0.6695], ["O", 0.7898, 0.9711, 0.8728], ["Lu", 0.6336, 0.0095, 0.8343], ["O", 0.0083, 0.8619, 0.6175], ["Lu", 0.5934, 0.8474, 0.7509], ["Lu", 0.349, 0.67, 0.9246], ["O", 0.9699, 0.7713, 0.7077], ["O", 0.725, 0.2755, 0.5445], ["O", 0.336, 0.3349, 0.9808], ["O", 0.6625, 0.0765, 0.9604], ["O", 0.5186, 0.365, 0.5776], ["O", 0.0965, 0.5941, 0.6735], ["O", 0.6211, 0.5583, 0.8698], ["Lu", 0.5021, 0.3254, 0.6459], ["Lu", 0.1588, 0.0559, 0.7544], ["O", 0.1893, 0.969, 0.5862], ["O", 0.9185, 0.1969, 0.8662], ["O", 0.6703, 0.849, 0.809], ["O", 0.4252, 0.7884, 0.76], ["O", 0.5625, 0.0483, 0.5288], ["Lu", 0.4585, 0.031, 0.6388], ["Lu", 0.5935, 0.4204, 0.7431], ["Lu", 0.2605, 0.1789, 0.6732], ["Lu", 0.7701, 0.2108, 0.7514], ["Lu", 0.4101, 0.9288, 0.9142], ["Lu", 0.1194, 0.7015, 0.7315], ["O", 0.9899, 0.934, 0.5323], ["O", 0.1525, 0.2007, 0.7215], ["O", 0.3812, 0.8941, 0.5047], ["O", 0.1397, 0.7001, 0.6034], ["Lu", 0.0059, 0.2008, 0.6813], ["O", 0.6509, 0.2651, 0.6317], ["Lu", 0.1865, 0.5281, 0.8129], ["O", 0.5549, 0.5566, 0.7851], ["Lu", 0.3112, 0.8671, 0.5641], ["Lu", 0.9025, 0.973, 0.5905], ["O", 0.2518, 0.5981, 0.7211]]}, "definitions": "The barrier for holes is the channel's valence edge less the insulator's, and that for electrons is the insulator's conduction edge less the channel's. By our own rule, the glass's valence edge passes over one filled level for every 20 anions, which in oxides usually puts it 0.2 to 0.7 eV under the highest, and with nitrogen can put it further. Its conduction edge passes over up to as many empty levels that are spread over fewer than ten atoms.", "notes_on_the_results": {"caveats": ["The channel has next to no gap in this calculation, and any that the real one has would lower the barrier for electrons."]}, "run_times": ["r²SCAN and HSE06 on the channel's crystal in our DFT code (8 atoms): 296 s on 16 vCPUs (Intel Xeon).", "melt, quench and vibrations of the glass with PET-MAD, 6 runs (100 atoms): 776 to 1,995 s each on 4 vCPUs (AMD EPYC, Intel Xeon).", "r²SCAN relaxation of the glass in our DFT code, 6 runs (100 atoms): 135 to 831 s each on 16 vCPUs (AMD EPYC).", "levels of the glass in our DFT code, once with HSE06 and twice with dielectric-dependent PBE0, 6 runs (100 atoms): 531 to 915 s each on 16 vCPUs (AMD EPYC, Intel Xeon).", "melt and quench of the insulator on the channel with PET-MAD, 10 runs (260 atoms): 646 to 1,400 s each on 16 vCPUs (AMD EPYC, Intel Xeon).", "r²SCAN relaxation of the stack in our DFT code, 10 runs (260 atoms): 502 to 1,540 s each on 16 vCPUs (AMD EPYC, Intel Xeon)."]}